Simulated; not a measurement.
{"formula": "Na2Ca(SO4)2", "space_group": "C2/c", "property": "band gap under pressure", "method": {"name": "r²SCAN, from cells of slightly less and more volume with the shape and atoms relaxed, at 0 K", "program": "dft", "known_error": "In our tests of r²SCAN on nine mostly stiff crystals without moments, the gap's dE/d ln V was on average 1.0 eV from the measured one and its dE/dP 7 meV per GPa, though a soft crystal's error per GPa can be many times that."}, "notes": ["The remaining notes are on the crystal's structure and ground state.", "The gap in r²SCAN is typically 20 to 30% too narrow, by our tests."], "values": {"gap_slope_with_pressure_meV_per_GPa": 95.5, "gap_slope_with_log_volume_eV": -4.54, "least_direct_gap_slope_with_log_volume_eV": -4.95, "hydrostatic_bulk_modulus_GPa": 47.5}, "structure": {"cell": {"a": 10.04, "b": 8.278, "c": 8.473, "beta": 111.32}, "sites": [["Na", "8f", 0.1402, 0.0526, 0.4353], ["Ca", "4e", 0, 0.5604, 0.25], ["S", "8f", 0.1852, 0.285, 0.1891], ["O", "8f", 0.1134, 0.128, 0.1331], ["O", "8f", 0.1241, 0.4139, 0.0615], ["O", "8f", 0.1597, 0.2278, 0.7748], ["O", "8f", 0.1616, 0.3354, 0.3455]], "relaxed_in": "r²SCAN", "starting_structure": "a measured one from the Crystallography Open Database"}, "ground_state": {"method": "r²SCAN", "program": "dft", "energy_above_hull_meV_per_atom": 0, "band_gap_eV": 6.47, "magnetic_order": "none"}, "notes_on_the_results": {"notes": ["With 2% less and more volume (steps of 0.02 in ln V), and the shape and atoms relaxed, the pressure changes by +0.99 and −0.91 GPa, which is a bulk modulus of 47.5 GPa. Each 1% of volume changes a by 0.43%, b by 0.12% and c by 0.52%, and the angles too.", "The r²SCAN gap changes by +90 meV when squeezed and by −91 meV when stretched, so dE/d ln V is −4.54 eV and dE/dP is 95.5 meV per GPa.", "The least direct gap changes by +95 meV when squeezed and by −103 meV when stretched, so its dE/d ln V is −4.95 eV and its dE/dP is 104.2 meV per GPa."]}, "run_times": {"this_property": ["r²SCAN relaxation in a fixed cell, 7 runs (26 atoms, 147 k-points): from 12 s (2 steps) to 31 s (6 steps) on 16 vCPUs (AMD EPYC), summing to 2.6 min.", "r²SCAN single point with band energies, 3 runs (26 atoms, 32 k-points, bands at 43 k-points): 10 to 11 s each on 16 vCPUs (AMD EPYC), summing to 32 s.", "Together these used 51 vCPU-minutes."]}}